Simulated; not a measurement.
{"formula": "AuGaSe2", "space_group": "P4_2/m", "property": "lattice thermal conductivity", "of": {"temperature_K": 600}, "method": {"name": "the phonons' Boltzmann equation with three-phonon, four-phonon and isotope scattering, and wave-like tunnelling between branches, on forces from r²SCAN+rVV10", "program": "The DFT code, phono3py 4.13 and FourPhonon 1.3, with our own scripts for the force constants", "known_error": "In our tests near 300 K, some in PBEsol, crystals that were too anharmonic for this method or had imaginary modes came out at 0.3 to 4 times the measured value."}, "notes": ["The crystal is taken as perfectly ordered, and any mixing of its elements on one kind of site, as in a solid solution, would usually lower the conductivity, and greatly if their masses differ widely.", "Wavevectors q are in the reciprocal axes of the conventional cell.", "The values leave out spin–orbit coupling.", "The remaining notes are on the crystal's structure and ground state.", "The gap in r²SCAN+rVV10 is typically 20 to 30% too narrow, by our tests."], "caution": "Some of these results are doubtful; see the notes after them.", "structure": {"cell": {"a": 5.976, "c": 6.378}, "sites": [["Au", "2c", 0, 0.5, 0], ["Ga", "2e", 0, 0, 0.25], ["Se", "4j", 0.252, 0.1824, 0]], "relaxed_in": "r²SCAN+rVV10", "starting_structure": "a calculated one from the Open Quantum Materials Database"}, "values": {"conductivity_W_per_m_K": null}, "ground_state": {"method": "r²SCAN+rVV10", "program": "dft", "energy_above_hull_meV_per_atom": 81, "magnetic_order": "none"}, "notes_on_the_results": {"notes": ["The conductivity isn't settled, since in displacements as large as thermal motion's at 600 K the cubic forces are 30.1% of the harmonic ones, and we trust force constants of the lattice at rest only up to 30%. Its phonons' widths are on average 3.8% of their frequencies. The fitted force constants give no imaginary phonon.", "The solution itself came to 1.18 W/(m K), as a mean over directions. That and the figures below may be far off, and count as no values. In our tests, crystals that were too anharmonic mostly came out at 0.4 to 0.9 times their measured conductivities, but CuI at 4 times. The force constants were fitted to the forces in 140 randomly displaced supercells, with Born charges found by perturbation theory with r²SCAN.", "By direction, the solution came to 0.79 W/(m K) in the plane of a and b, and 1.96 along c.", "The heat capacity is 1.44 MJ/(m³ K). In displacements as large as classical thermal motion's, the cubic forces are 30% of the harmonic ones. The strongest bonds set that figure, which says little of a loosely held atom. Over all the modes, most of which carry little heat, the phonons' widths are on average 3.8% of their frequencies, and would be 2.4% without four-phonon scattering. Four-phonon collisions make 21% of the scattering of those that carry the heat.", "Half of the heat is carried by phonons below 31 cm⁻¹, and nine tenths below 116, in a spectrum that reaches 285. Half is carried by free paths of over 7.4 nm, in modes that hold 4.1% of the heat capacity. Half is carried by phonons that are faster than 1.3 km/s, and half by those that live longer than 7.6 ps. These medians follow whichever modes still carry the heat, so more scattering can raise them. Those figures are of the mean over directions. In the worst one, half of the heat is carried by modes that hold 2.5% of the heat capacity, and the carriers' velocities have a median component that way of 0.73 km/s, and their lifetimes a median of 7.4 ps. In the best, those are 1.8%, 1.8 km/s and 8.0 ps.", "By frequency, in steps of 20 cm⁻¹ from zero, the shares of the heat are 29, 31, 11, 8, 5, 6, 4 and 1%, with 4% above 160. By branch, counted from the lowest at each wavevector, the first 6 carry 15, 18, 25, 4, 3 and 3%, and the other 18 together 31%.", "These are the 8 modes with the largest shares of the heat on this mesh of 1,331 wavevectors, each with its number of equivalent wavevectors, its frequency, speed and lifetime, and their joint share: branch 3 at q = (1/11, 0, 1/11), ×8, 16 cm⁻¹, 2.7 km/s, 42 ps, 4.9%; branch 3 at q = (0, 0, 1/11), ×2, 15 cm⁻¹, 3.0 km/s, 79 ps, 3.1%; branch 3 at q = (1/11, 1/11, 1/11), ×8, 18 cm⁻¹, 2.4 km/s, 24 ps, 1.9%; branch 3 at q = (1/11, 0, 2/11), ×8, 29 cm⁻¹, 2.6 km/s, 21 ps, 1.7%; branch 3 at q = (1/11, 1/11, 2/11), ×8, 29 cm⁻¹, 2.5 km/s, 16 ps, 1.2%; branch 1 at q = (1/11, 0, 0), ×4, 5 cm⁻¹, 0.97 km/s, 100 ps, 0.9%; branch 3 at q = (1/11, 0, 0), ×4, 9 cm⁻¹, 1.8 km/s, 28 ps, 0.9%; branch 2 at q = (1/11, 0, 1/11), ×8, 9 cm⁻¹, 1.4 km/s, 27 ps, 0.9%. The modes nearest Γ also stand for the longer waves that the mesh misses, so their shares, and those of the lowest frequencies, depend on the mesh. The four-phonon rates are sampled at random, so the lifetime and share of a mode that is scattered mostly that way can be far off.", "It would be 27% higher without four-phonon scattering, the same with one isotope of each element, and 1% higher by relaxation times. Tunnelling between modes gives 9% of it, or 0.10 W/(m K), which is left out of the shares of the heat above. Our own correction for the longest sound waves, which phono3py's mesh samples poorly, gives 6% of the conductivity. In grains of 100 nm, whose walls scatter every phonon, it is 0.99 W/(m K), or 84% as much. That includes 0.10 W/(m K) of tunnelling, which was calculated again with the walls' scattering added to the modes' widths. Of the heat in those grains, tunnelling aside, half is carried below 37 cm⁻¹ and nine tenths below 125, and the lowest three branches carry 52%. With tunnelling, the conductivity within such a grain is 0.70 W/(m K) along a, 0.70 along b and 1.58 along c. Tunnelling isn't calculated again for the mean values without four-phonon scattering and with one isotope of each element, but is held at 0.10 W/(m K).", "By the fitted force constants, the lowest optical mode at Γ is 43 cm⁻¹, moving the atoms mostly perpendicular to c, with 78% of its kinetic energy on Au and 19% on Se; and the lowest mode of the waves that double the cell, at M, is 16 cm⁻¹, moving the atoms mostly perpendicular to c, with 61% of its kinetic energy on Au and 39% on Se. Under 40 cm⁻¹ the fit can be off by tens of cm⁻¹, and can hide a weak instability. A mode can be low because its atoms are heavy, so these shares needn't show which atom is held most loosely.", "A separate calculation of its harmonic spectrum, by frozen waves, found no imaginary mode at its own wavevectors.", "The remaining notes are on the crystal's structure and ground state.", "Learned potentials relaxed some other structures of this formula and put them higher, and DFT didn't calculate them, so one may still be lower."]}, "run_times": {"this_property": ["Drawing of randomly displaced supercells: 1 s on 4 vCPUs (AMD EPYC).", "r²SCAN+rVV10 single point, 114 runs: from 8 s (24 atoms, 12 k-points) to 28 s (40 atoms, 18 k-points) on 16 vCPUs (AMD EPYC), summing to 25 min.", "r²SCAN+rVV10 single point, 30 runs: from 20 s (24 atoms, 2×2×2 k-mesh) to 31 s (32 atoms, 6 k-points) on 4 vCPUs (AMD EPYC), summing to 13 min.", "r²SCAN DFPT permittivity and Born charges with their ground state (8 atoms, 96 k-points, further k-points of its own for the field's response): 18 s on 16 vCPUs (AMD EPYC).", "phono3py and FourPhonon, phonon Boltzmann transport with three-phonon scattering and randomly sampled four-phonon processes, after a fit of force constants to given forces (8 atoms, 1,331 three-phonon q-points): 2.4 min on 16 vCPUs (AMD EPYC).", "Together these used 8.2 vCPU-hours."]}}